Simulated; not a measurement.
{"formula": "La2Mg4FePt", "space_group": "Amm2", "property": "electric field gradients and quadrupole couplings", "method": {"name": "r²SCAN", "program": "dft", "known_error": "These runs use the DFT code's usual PAW data, as the ground state did."}, "notes": ["The gradients are for atoms at rest. Vzz is the tensor's principal value of largest size. A coupling is the size of eQVzz/h, for the isotope's tabulated quadrupole moment Q (Stone, IAEA, INDC(NDS)-0833, 2021). A site's number counts its element's sites in the structure's order.", "Spin–orbit coupling is left out, which can move the gradients at and beside Pt. In our tests it moved some heavy elements' by next to nothing, and Bi's in Bi₂Se₃ by over half.", "We haven't compared a gradient at Pt with measurement, so the known error doesn't cover it.", "The gradients are those of the magnetic state, whose order, uneven filling of the orbitals or slight distortion can give a site a gradient or an asymmetry that the structure's symmetry forbids. Where it makes a site's atoms differ, the largest is given. An NQR line leaves out the hyperfine field of that order, which would split it.", "The remaining notes are on the crystal's structure and ground state.", "r²SCAN puts the magnetic metals Cr, Fe and Co too low in energy beside many of their compounds, so one that has been made can seem unstable, most of all where that element is among its competing phases.", "r²SCAN can give a metal moments that are too large, or that the real one lacks, and can choose the wrong order."], "caution": "Some of these results are doubtful; see the notes after them.", "structure": {"cell": {"a": 8.415, "b": 4.346, "c": 10.342}, "sites": [["La", "2a", 0, 0, 0], ["La", "2b", 0.5, 0, 0.1139], ["Mg", "4c", 0.1963, 0, 0.7116], ["Mg", "4c", 0.3068, 0, 0.3982], ["Fe", "2a", 0, 0, 0.2765], ["Pt", "2b", 0.5, 0, 0.8281]], "relaxed_in": "r²SCAN", "starting_structure": "a calculated one from the Open Quantum Materials Database"}, "values": {"sites": {"La1": {"Vzz_1e21_V_per_m2": -8.37, "asymmetry": 0.57, "isotope": "139La", "quadrupole_coupling_size_MHz": 41.7, "highest_NQR_line_MHz": 8.63}, "La2": {"Vzz_1e21_V_per_m2": 5.87, "asymmetry": 0.35, "isotope": "139La", "quadrupole_coupling_size_MHz": 29.2, "highest_NQR_line_MHz": 6.19}, "Mg1": {"Vzz_1e21_V_per_m2": 0.89, "asymmetry": 0.8, "isotope": "25Mg", "quadrupole_coupling_size_MHz": 4.26, "highest_NQR_line_MHz": 1.17}, "Mg2": {"Vzz_1e21_V_per_m2": -0.91, "asymmetry": 0.9, "isotope": "25Mg", "quadrupole_coupling_size_MHz": 4.36, "highest_NQR_line_MHz": 1.17}, "Fe": {"Vzz_1e21_V_per_m2": 8.84, "asymmetry": 0.56}, "Pt": {"Vzz_1e21_V_per_m2": 31.0, "asymmetry": 0.41, "Vzz_axis": "along c (towards a neighbouring La)"}}}, "ground_state": {"method": "r²SCAN", "program": "dft", "energy_above_hull_meV_per_atom": 115, "magnetic_order": "ferromagnetic"}, "notes_on_the_results": {"notes": ["By Löwdin's projections in the DFT code, Pt's d orbitals hold 9.26 electrons, and dxy + dx²−y² − (dxz + dyz)/2 − dz² is +0.08, with z along the axis of Vzz. These counts move charge from anions to cations, so they compare only between sites with like neighbours, and to about 0.03 electron. A positive imbalance makes Vzz more positive, but uneven p orbitals, which aren't counted, often outweigh it.", "The gradient at Pt is what is left of large parts that cancel.", "At La1, La2, Mg1, Mg2 and Fe, a coarser mesh of k-points may change the gradient by up to a quarter, or by 0.04 × 10²¹ V/m² where it is small.", "Where the asymmetry is near 1, Vzz's sign and axis say little."]}, "run_times": {"this_property": ["r²SCAN single point with electric field gradients (8 atoms, 2,240 k-points, spin-polarised): 5.4 min on 16 vCPUs (Intel Xeon).", "r²SCAN single point with electric field gradients on a coarser k-mesh as a check (8 atoms, 1,024 k-points, spin-polarised): 11 min on 4 vCPUs (Intel Xeon).", "r²SCAN single point (8 atoms, 600 k-points, spin-polarised): 74 s on 16 vCPUs (Intel Xeon).", "Together these used 2.5 vCPU-hours."]}}